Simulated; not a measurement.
{"step": "Si3H8* → SiH3SiHSiH3* + H*", "covered_by": "CH3*, 6 in the cell, or 4.8 a nm²", "face": "tetragonal WSi₂(112)", "about": "Part of a network of reactions for the thermal atomic layer deposition of WSi2 on itself. The slab was cut from the crystal at rev-vdW-DF2's lattice (a = 3.226, c = 7.858 Å), and is 8.4 Å thick, with its lowest 57% of atoms held and Si outermost. In rev-vdW-DF2 it had the lowest surface energy of 19 endings of 9 low-index faces that aren't polar, each in its smallest cell, at chemical potentials midway between those of the film's equilibria with its two neighbouring solids. In rev-vdW-DF2's tests of this slab with Cl, CO and an adatom, a finer k-mesh than the energies' moved an energy of adsorption by up to 0.005 eV (0.3%), a wider cell (where the site was the same) by 0.04 eV (2.4%), and more held layers by 0.09 eV (5.5%), where the percentages are of those energies' mean size. Its outer atoms shift off their symmetric places, in patterns that lie within 0.02 eV a cell of one another. The film is taken to be this form of the crystal, though it may grow in another, or be amorphous.", "method": "Plane-wave PAW DFT in our DFT code. rev-vdW-DF2 made the structures and vibrations, from starts that learned potentials proposed, and r²SCAN+rVV10, optB88-vdW and RPBE are single points on those structures. optB88-vdW is close kin to rev-vdW-DF2, so their agreement shows little. RPBE has no dispersion, so it binds large fragments too weakly, to the slab and to each other. A star marks what is adsorbed. Energies are electronic, with no zero-point energy unless they say so. PET-MAD ran with D3 dispersion. The slab is W24Si60, with its lowest 48 atoms held, in a cell of 1.24 nm² by 27.5 Å, with a dipole correction. Its k-mesh is 2×2 shifted for structures and 3×3 for energies, which are extrapolated from a Gaussian smearing of 0.2 eV. Each energy had a search for lower electronic states. rev-vdW-DF2's also tested for a magnet, and the other methods have spin only where it found one. In a bond or a structure the slab's atoms are marked (s) and the layer's (l), and z is from the slab's highest atom under the layer alone. Atoms count as bonded within 1.22 times the sum of their covalent radii plus 0.1 Å, and hollows of different stacking aren't told apart. Wavenumbers are with the slab held still, so by the reduced mass the stretch of a bond to one of its atoms is too low, by up to about half where that atom is much the lighter. The layer is held still too, so the stretch of a heavy atom's bond to one of its light atoms can be several times too low. The layer's copies are spectators, and whatever the equation names is added to them. Every structure has that same count, which stay whole on the slab but are arranged anew, and its energy is taken against the layer alone, as its own search arranged it, which needn't be the lowest way. What is added can squeeze the spectators into the rest of a small cell, which can cost more than on a wide face at this coverage. Only a metal atom that is added, bare or in a complex, may bond to spectators, and not if one of its ligands is their like. Any other bond to one counts as another species, and so as another step. Whether such a layer would form, or last at a process's temperature, isn't tested here. Each reactant and product is at its lowest found, in a cell of its own with the whole layer. But Si3H8* was sought by landing the free molecule, so a lower form may lie behind a barrier. A path may pass through such a form, and the values still count from the given one.", "the_layer_alone_in_rev-vdW-DF2": {"copies_by_their_bonds": {"C to 1 Si": 6}}, "search": "The learned potential PET-MAD began 18 scans and 40 guesses with the bonds half made, tried tops in 112 further arrangements of the spectators, and refined the lowest. DFT tried 2 of its lowest paths, and a lower one may exist. Moves between sites, of the spectators too, are taken to be faster than the step.", "known_errors": ["Against 15 barriers of small molecules on Ru, Rh, Ir and NiAl, derived from measurements (three are those of functionals that match molecular beams, one of them RPBE), the mean absolute error was 0.41 eV (46% of the mean size) in rev-vdW-DF2, 0.50 (55%) in r²SCAN+rVV10, 0.35 (39%) in optB88-vdW and 0.16 (18%) in RPBE. On average rev-vdW-DF2 put the 7 from the gas 0.56 eV (77%) too low, the 5 splittings on the surface 0.29 eV (31%) too low and the 3 recombinations 0.28 eV (22%) too high. In rev-vdW-DF2, 29 differences between them of over 0.2 eV (0.87 on average) were 58% off, and 86% had the right sign. So rev-vdW-DF2 missed our pass mark (0.2 eV and 25%, with differences under 50% off and 85% right in sign). RPBE met it. Trends between faces are barely tested. No measured case had a halogen, a precursor or a large ligand, or was on Mo or a silicide.", "That check is of clean faces. Among spectators only two values were checked, water's binding among O on Ru and CO's barrier to burning among O on Rh (with 0.44 of a layer, against the measured 0.5), and the mean absolute error was 0.18 eV (20% of the mean size) in rev-vdW-DF2, 0.33 (37%) in r²SCAN+rVV10, 0.18 (21%) in optB88-vdW and 0.27 (30%) in RPBE. These are too few for a pass.", "A lower arrangement may exist. A fragment that is no step's reactant has seldom had such a start.", "Of 161 random states and tops on covered faces, a search twice as long from another seed found one lower by over 0.1 eV for 29 (18%), by 1.12 eV at most, and only a higher one for 25. It found one for 1 of the 2 that had none.", "In 14 random cases with no spin in the narrower cells, VASP's r²SCAN+rVV10 gave the saddles' heights over their two ends within 0.008 eV of this program's on average (1.0% of their mean size), and 0.04 eV at worst."], "outcome": "The top is a saddle that was converged on DFT's forces, with a negative curvature along its mode. DFT relaxations from its two sides gave the structures before and after it. Those could stop at 0.05 eV/Å, so either may be a shelf and no true minimum.", "top_above_the_reactants_eV": {"covered": {"rev-vdW-DF2": 1.29, "r²SCAN+rVV10": 1.4, "optB88-vdW": 1.31, "RPBE": 2.16, "range": "0.87 eV, 56% of their mean size (0.11 eV without RPBE)"}, "clean": {"rev-vdW-DF2": 0.31, "r²SCAN+rVV10": 0.32, "optB88-vdW": 0.39, "RPBE": 0.42}}, "top_above_the_free_molecule_eV": {"covered": {"rev-vdW-DF2": 0.92, "r²SCAN+rVV10": 1.01, "optB88-vdW": 0.79, "RPBE": 2.45, "range": "1.66 eV, 128% of their mean size (0.22 eV without RPBE)", "signs": "agree"}, "clean": {"rev-vdW-DF2": -0.23, "r²SCAN+rVV10": -0.2, "optB88-vdW": -0.24, "RPBE": 0.7}}, "top_above_the_products_eV": {"covered": {"rev-vdW-DF2": 1.22, "r²SCAN+rVV10": 1.3, "optB88-vdW": 1.22, "RPBE": 1.26, "range": "0.08 eV, 6% of their mean size (0.08 eV without RPBE)"}, "clean": {"rev-vdW-DF2": 1.63, "r²SCAN+rVV10": 1.81, "optB88-vdW": 1.69, "RPBE": 1.73}}, "reaction_energy_eV": {"covered": {"rev-vdW-DF2": 0.07, "r²SCAN+rVV10": 0.1, "optB88-vdW": 0.09, "RPBE": 0.9, "range": "0.83 eV, 286% of their mean size (0.03 eV without RPBE)", "signs": "agree"}, "clean": {"rev-vdW-DF2": -1.32, "r²SCAN+rVV10": -1.5, "optB88-vdW": -1.3, "RPBE": -1.31}}, "rise_of_the_top_from_the_clean_face_eV": {"rev-vdW-DF2": 1.15, "r²SCAN+rVV10": 1.21, "optB88-vdW": 1.03, "RPBE": 1.75, "range": "0.72 eV, 56% of their mean size (0.18 eV without RPBE)", "signs": "agree"}, "rates": {"about": "By transition-state theory, at kT/h over the highest in free energy of the top and the two sides, with no tunnelling, diffusion or count of equivalent paths. Where two fragments meet, a constant is per site, and is to be multiplied by both coverages. The adsorbate's atoms vibrate harmonically on a rigid slab, with imaginary modes and those under 50 cm⁻¹ raised to that, which understates the entropy of what is loosely bound. They leave out the layer's own vibrations and the entropy of its arrangements.", "°C": [200, 300, 400], "forward": {"rev-vdW-DF2_zero_point_change_to_the_top_eV": -0.11, "rev-vdW-DF2_prefactor_over_the_top_at_300_°C_per_s": "1.2e+12", "log10_rate_constant_per_s": {"rev-vdW-DF2": [-0.6, 1.7, 3.3], "r²SCAN+rVV10": [-1.7, 0.8, 2.5], "optB88-vdW": [-0.7, 1.5, 3.2], "RPBE": [-9.8, -5.9, -3.2], "range": [9.2, 7.6, 6.5], "range_without_RPBE": [1.1, 0.9, 0.8]}}, "backward": {"rev-vdW-DF2_zero_point_change_to_the_top_eV": -0.08, "rev-vdW-DF2_prefactor_over_the_top_at_300_°C_per_s": "1.0e+13", "log10_rate_constant_per_s": {"rev-vdW-DF2": [0.8, 3.0, 4.5], "r²SCAN+rVV10": [0.0, 2.3, 3.9], "optB88-vdW": [0.9, 3.0, 4.6], "RPBE": [0.4, 2.7, 4.2], "range": [0.9, 0.7, 0.7], "range_without_RPBE": [0.9, 0.7, 0.7]}}, "from_the_gas": {"about": "Of an ideal gas that is trapped at every collision, and then either leaves or takes this step, on 15 sites a nm². It assumes a free way to where the path begins, which may be a ready hole in the layer, so the real chance may be orders of magnitude lower.", "collisions_per_site_and_s_at_10_Pa": [8400.0, 7600.0, 7000.0], "log10_chance_per_collision_if_the_way_in_is_free": {"rev-vdW-DF2": [-14.2, -12.4, -11.2], "r²SCAN+rVV10": [-15.1, -13.2, -11.8], "optB88-vdW": [-12.8, -11.3, -10.2], "RPBE": [-30.5, -25.9, -22.6], "range": [17.7, 14.6, 12.4], "range_without_RPBE": [2.3, 1.9, 1.6]}}}, "in_rev-vdW-DF2": {"apart": {"Si3H8*": "it lies clear of the slab", "H*": "H to 1 W", "SiH3SiHSiH3*": "Si to 1 Si"}, "along_the_path": {"before": {"eV_against_the_top_on_the_structures_mesh": -0.51, "parting_Si5–H7_Å": 1.5, "bonded": "it lies clear of the slab"}, "top": {"eV_against_the_top_on_the_structures_mesh": 0.0, "parting_Si5–H7_Å": 1.83, "bonded": "Si to 1 Si; H to 1 Si"}, "after": {"eV_against_the_top_on_the_structures_mesh": -1.25, "parting_Si5–H7_Å": 3.53, "bonded": "Si to 1 Si; H to 1 W"}}, "at_the_top": {"bonds_to_the_slab_Å": {"Si5–Si(s)": [2.53], "H7–Si(s)": [1.76]}, "own_bonds_Å": {"Si1–H2": 1.5, "Si1–H3": 1.5, "Si1–H4": 1.49, "Si1–Si5": 2.35, "Si5–H6": 1.5, "Si5–H7": 1.83, "Si5–Si8": 2.36, "Si8–H9": 1.49, "Si8–H10": 1.49, "Si8–H11": 1.5}, "bader_charge_e": -0.27, "bader_charges_e": {"Si1": 1.95, "Si5": 0.82, "Si8": 1.91}, "work_function_eV": {"the_layer_alone": 4.12, "with_it": 4.23}, "wavenumbers_cm-1": "672i 55 65 86 88 96 130 152 208 224 383 407 422 453 472 526 545 658 681 820 843 905 908 913 920 1113 2104 2123 2133 2138 2150 2153 2159", "to_the_nearest_spectators_Å": ["H6–H(l) 2.44", "Si5–H(l) 2.86", "Si1–H(l) 2.92"], "structure_Å": "Si1 0.00 0.00 3.31; H2 1.00 0.23 4.39; H3 0.01 1.17 2.37; H4 -1.35 -0.10 3.94; Si5 0.44 -2.00 2.15; H6 1.90 -2.11 1.85; H7 -0.34 -2.94 0.79; Si8 -0.02 -3.76 3.67; H9 0.06 -5.08 2.98; H10 -1.36 -3.62 4.30; H11 1.02 -3.73 4.75; Si(s) -0.46 -1.46 -0.15; H(l) 3.08 -4.20 2.30; H(l) -2.37 -2.52 2.28; H(l) 2.73 0.38 2.32"}}, "notes": ["In RPBE the reactant lies above the free molecule at this structure, so barriers and rates from that state mean little there."], "notes_on_the_results": {"doubts": ["The top, with the layer, moves an atom of the slab by about 0.84 Å, so it doesn't simply lie on the face as that was cut."]}, "run_times": ["a search for a fragment's layers with the learned potential PET-MAD (156 atoms): 7,983 s on 16 vCPUs (AMD EPYC).", "anneals by molecular dynamics, and relaxations with a learned potential, and not DFT (108 atoms): 103 s on one shared H100.", "relaxations with a learned potential, and not DFT (108 atoms): 1 s on one shared H100.", "rev-vdW-DF2 relaxation of a slab in our DFT code, 2 runs (108 atoms): 119 to 369 s each on 16 vCPUs (AMD EPYC, Intel Xeon).", "rev-vdW-DF2 single point on a slab in our DFT code, with a search for lower electronic states, 4 runs (108 to 119 atoms): 53 to 581 s each on 16 vCPUs (AMD EPYC, Intel Xeon).", "a search for a fragment's poses with the learned potential PET-MAD (95 atoms): 637 s on 16 vCPUs (AMD EPYC).", "a search for a step's saddles with the learned potential PET-MAD, 2 runs (95 to 119 atoms): 1,570 to 2,096 s each on 16 vCPUs (AMD EPYC).", "a search for a fragment's poses among spectators with the learned potential PET-MAD (119 atoms): 399 s on 16 vCPUs (AMD EPYC).", "rev-vdW-DF2 search for a saddle and its ends in our DFT code, with the learned potential PET-MAD choosing the steps (119 atoms): 864 s on 16 vCPUs (AMD EPYC).", "r²SCAN+rVV10 single point on a slab in our DFT code, with a search for lower electronic states, 2 runs (108 to 119 atoms): 257 to 422 s each on 16 vCPUs (Intel Xeon).", "optB88-vdW single point on a slab in our DFT code, with a search for lower electronic states, 2 runs (108 to 119 atoms): 39 to 122 s each on 16 vCPUs (AMD EPYC, Intel Xeon).", "RPBE single point on a slab in our DFT code, with a search for lower electronic states, 2 runs (108 to 119 atoms): 44 to 52 s each on 16 vCPUs (AMD EPYC, Intel Xeon).", "rev-vdW-DF2 force constants of an adsorbate by finite differences in our DFT code, 2 runs (119 atoms): 328 to 392 s each on 16 vCPUs (AMD EPYC)."]}